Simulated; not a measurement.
{"formula": "V6CN3", "space_group": "R3", "property": "optical response and colour of a metal", "method": {"name": "r²SCAN", "program": "dft", "known_error": "In our tests on 21 metals, its reflectance near 633 nm missed the measured one by 4 percentage points in the median, but by 19 to 28 in copper, TiN and AuAl₂, and in an earlier test by 38 in VN."}, "notes": ["The spectrum is that of independent particles, without local fields or spin–orbit coupling. The free electrons' damping isn't calculated, but taken as 0.1 eV. The transitions between bands are smeared by 0.1 eV, and their lifetimes, which would smooth peaks and dips, are left out.", "A reflectance is a flat surface's at normal incidence, and the colour is that of its mirror reflection in daylight. They and ε are means over polarisations. The film is free-standing and has that mean ε, and the sunlight is AM1.5G. The sphere is far smaller than the wavelength, and a value for a range is a mean over photon energy.", "The lowest plasmon is taken as the first energy at which ε₁ rises through zero with an ε₂ under 2, or under 5 if that zero is sharp. The strongest peak of energy loss can lie far higher. Over 8 eV ε₁ often grazes zero, so the plasmon can be many eV wide, and another zero could have counted. Its energy hasn't been tested against measurement."], "values": {"unscreened_plasma_energy_of_free_electrons_eV": 3.07, "least_unscreened_plasma_energy_over_polarisations_eV": 2.98, "polarisation_of_plasmon_and_onset": "none, as they are those of the mean ε", "lowest_plasmon_eV": 14.95, "interband_onset_eV": null, "reflectance_percent": {"450 nm": 56, "550 nm": 56, "633 nm": 60, "650 nm": 61}, "permittivity_at_633_nm": {"ε1": -3.4, "ε2": 25}, "interband_ε2": {"0.5 eV": 88, "0.75 eV": 73, "1 eV": 50, "1.25 eV": 36, "1.5 eV": 31, "2 eV": 24, "3 eV": 14, "5 eV": 9.7}, "plasmonic_quality_−ε1/ε2_at_633_nm": 0.14, "colour_CIELAB": {"L*": 80, "a*": 2, "b*": 1, "C*": 2}, "sunlight_absorbed_by_an_opaque_piece_percent": 39, "daylight_through_a_10_nm_film_percent": 20, "width_of_hyperbolic_range_eV": 0.0, "absorption_of_a_small_sphere_in_water_um2_per_um3": {"400 to 700 nm": 14, "700 to 1350 nm": 4.2}, "mean_interband_ε2_from_800_to_2500_nm": 53}, "structure": {"cell": {"a": 4.917, "c": 14.075}, "sites": [["V", "9b", 0.0027, 0.6786, 0], ["V", "9b", 0.0025, 0.3211, 0.5001], ["C", "3a", 0, 0, 0.0929], ["N", "3a", 0, 0, 0.4077], ["N", "3a", 0, 0, 0.5931], ["N", "3a", 0, 0, 0.9076]], "relaxed_in": "r²SCAN", "starting_structure": "a calculated one from the Alexandria database"}, "ground_state": {"method": "r²SCAN", "program": "dft", "energy_above_hull_meV_per_atom": 46, "magnetic_order": "none"}, "notes_on_the_results": {"notes": ["The free electrons' plasma energy is 3.07 eV (3.0 across c and 3.2 along c). The mean ε₁ first rises through zero at 0.28 eV, but with an ε₂ of 108 that is too damped to count as a plasmon. The lowest zero that is sharp, or has little loss, is the plasmon at 14.95 eV.", "Up to 8 eV, the mean ε₂ of the transitions between bands has local peaks of 88 at 0.5 eV and 12 at 5.3 eV. It is already over 1 at 0.3 eV, the lowest energy that is looked at, so no onset is given. A clear window, in which it stays under 1 just above the plasmon, is looked for only where the plasmon lies under 5 eV.", "At 633 nm, depending on the polarisation, it reflects 58% across c and 63% along c, a contrast of 5 points.", "Between 0.5 and 5 eV, a small sphere of it in water absorbs with its most prominent peak at 4.44 eV, where its cross-section for each volume is 49 μm² per μm³ and ε is −0.37 + 8.0i for the polarisation that absorbs most. The sphere's plasmon needs ε₁ near −3.5 and a small ε₂.", "From 0.76 eV to 1.50 eV, ε₁ is negative for one polarisation and positive for another, and that is the widest of several such stretches. But to count as hyperbolic it has to be larger in size than ε₂ in both, and no such range is 0.05 eV wide. Within that stretch it comes nearest at 1.39 eV, where ε is −3.5 + 29i across c and 4.5 + 37i along c."]}, "run_times": {"this_property": ["r²SCAN single point with independent-particle optics (10 atoms, 675 k-points, 116 bands, k·p interpolation between the k-points): 4.7 min on 4 vCPUs (AMD EPYC)."]}}